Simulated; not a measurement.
{"material": "amorphous Ga₈₉Al₁₁ oxide", "family": "amorphous oxide semiconductors", "design": {"base": "Ga", "second": "Al", "second_percent": 11, "third": null, "third_percent": 0, "fourth": null, "fourth_percent": 0}, "nominal_atomic_percent": {"Al": 4.4, "Ga": 35.6, "O": 60.0}, "method": "One cell of this glass, which learned potentials quenched from the melt and DFT then relaxed. One cell's values scatter about the glass's. Springs kept the hot anions from pairing. So fast a quench leaves more disorder than a real glass has, and the composition may really crystallise or unmix. VASP then calculated the cells in r²SCAN+rVV10 at one k-point, without spin. A cell counts as relaxed if no force is over 0.15 eV/Å. A learned potential proposes how the ions follow a strain or a field, and directions in which it slides are pinned. That can leave one cell's modulus a fifth too high. The moduli are Voigt's averages, an upper bound. Neighbours are counted within 1.32 times the cation's usual distance to its three nearest anions, and their means are over the cations. The mean bond length averages each kind of bond's median. The formation energy is from the elements' crystals and molecules, whose runs had their own cutoff and k-meshes, with no correction. The electrons' responses are plain r²SCAN's. The spectrum is of independent electrons on a finer mesh, with the empty bands raised by HSE06's shift. Tauc's line is fitted where α is 30,000 to 200,000 per cm, and no gap is given where it ends well below the cells' lowest transitions. The index is at 633 nm, from ε∞ in a finite field, with that spectrum's dispersion.", "check_against_measurements": {"summary": "Against measurements on dense films and bulk glasses of oxides and oxynitrides, this method's mean error, and its root-mean-square error in a change, were: density 1% low and 5% (45 cases); Young's modulus 18% low and 21% (29 cases); index 1% high and 3% (34 cases); dielectric constant κ 3% low and 37% (76 cases); Tauc gap 13% low and 23% (31 cases, and 1 with no value). Over amorphous materials of all sorts, they were 1% high and 2% for 50 bond lengths, and 1% high and 13% for 53 coordination numbers. No formation energy or thermal conductivity was compared.", "properties": {"density": {"bar": "met", "least_change_taken_as_resolved": "12%"}, "Young's modulus": {"bar": "missed, with an error in a change of 21% (23% among films), against a bar of 11% and 64% for predicting no change", "least_change_taken_as_resolved": "26%"}, "refractive index": {"bar": "missed, with an error in a change of 4.1% among films, against a bar of 3.5% and 19% for predicting no change", "least_change_taken_as_resolved": "7%"}, "dielectric constant κ": {"bar": "missed, with an error in a change of 37% (45% among films), against a bar of 15% and 90% for predicting no change", "least_change_taken_as_resolved": "57%"}, "mean bond length": {"bar": "missed, with an error in a change of 2.7% among films, against a bar of 2% and 22% for predicting no change", "least_change_taken_as_resolved": "4%"}, "mean coordination number": {"bar": "missed, with an error in a change of 13% (15% among films), against a bar of 10% and 69% for predicting no change", "least_change_taken_as_resolved": "17%"}}}, "atoms_in_the_cell": {"Al": 5, "Ga": 35, "O": 60}, "density_g_per_cm3": 4.992, "youngs_modulus_gpa": 108.521, "mean_coordination": 4.55, "mean_bond_length_angstrom": 1.884, "formation_energy_ev_per_atom": -2.146, "static_dielectric_constant": 11.591, "refractive_index": 1.86, "bulk_modulus_gpa": 104.348, "shear_modulus_gpa": 40.9, "electronic_dielectric_constant": 3.366, "hse06_gap_between_levels_at_gamma_ev": 3.08, "failures": [], "structure_from_the_learned_potential": {"cubic_cell_side_angstrom": 10.599, "positions_angstrom": {"Al": [[3.892, 0.246, 5.245], [9.761, 2.762, 0.005], [10.079, 6.809, 6.723], [6.795, 5.995, 5.434], [9.127, 2.36, 2.623]], "Ga": [[7.786, 0.051, 0.687], [2.943, 0.818, 0.932], [1.204, 6.529, 9.745], [7.05, 4.071, 0.377], [2.099, 5.077, 4.615], [5.999, 6.889, 1.434], [8.364, 5.546, 2.807], [0.992, 0.897, 9.27], [2.785, 2.822, 6.848], [9.109, 5.548, 9.233], [5.064, 9.536, 2.362], [8.257, 8.712, 3.099], [5.479, 2.924, 5.949], [6.114, 1.626, 2.99], [9.402, 9.851, 8.443], [7.088, 8.006, 9.348], [2.329, 3.676, 10.403], [6.263, 0.157, 7.453], [0.16, 10.424, 1.965], [1.959, 8.839, 7.238], [5.318, 4.478, 3.041], [1.242, 2.942, 2.467], [5.004, 2.314, 9.225], [2.822, 5.929, 7.562], [10.068, 4.116, 5.047], [5.915, 5.163, 8.231], [10.247, 1.875, 7.11], [8.191, 0.754, 5.31], [7.915, 8.521, 6.405], [4.128, 7.169, 4.481], [2.919, 6.225, 1.819], [0.622, 10.025, 4.989], [0.338, 7.394, 3.961], [4.742, 8.149, 7.073], [3.794, 8.493, 10.197]], "O": [[3.416, 2.119, 10.175], [1.388, 7.138, 7.942], [1.799, 6.467, 3.318], [3.933, 5.312, 4.181], [10.083, 0.646, 5.679], [9.272, 7.133, 3.118], [0.201, 5.823, 5.237], [9.262, 3.054, 6.23], [0.75, 9.868, 8.32], [8.311, 6.765, 5.847], [6.46, 8.59, 7.732], [7.904, 1.456, 3.602], [6.701, 5.637, 3.71], [2.526, 7.286, 0.297], [1.233, 0.094, 0.428], [0.01, 1.368, 2.949], [2.227, 4.453, 1.459], [2.292, 5.045, 9.209], [3.127, 7.497, 6.078], [5.976, 0.827, 9.112], [8.127, 9.478, 9.866], [1.446, 1.885, 7.61], [10.214, 3.457, 1.589], [3.722, 1.945, 5.578], [4.894, 9.991, 6.415], [7.496, 5.746, 1.162], [5.521, 3.014, 4.11], [5.569, 7.852, 10.474], [4.561, 6.382, 8.027], [8.584, 3.876, 9.937], [6.303, 3.242, 1.815], [7.333, 6.196, 9.013], [6.619, 8.348, 2.358], [2.417, 4.577, 6.399], [5.777, 3.971, 9.658], [5.667, 7.36, 5.514], [9.973, 5.369, 7.701], [9.209, 8.103, 7.785], [0.837, 2.623, 10.072], [8.655, 1.669, 0.892], [8.106, 10.371, 7.102], [2.307, 10.106, 5.727], [6.653, 1.529, 6.186], [9.041, 9.745, 1.795], [4.069, 7.95, 2.837], [6.232, 0.329, 1.602], [3.898, 9.866, 0.851], [4.708, 5.597, 1.609], [3.5, 8.894, 8.437], [0.256, 8.268, 5.685], [1.123, 3.57, 4.221], [6.318, 4.632, 6.473], [0.683, 9.239, 3.309], [8.023, 9.461, 4.752], [9.72, 1.185, 8.825], [8.892, 3.994, 3.607], [2.703, 1.844, 2.348], [10.185, 6.4, 10.443], [4.458, 3.139, 7.648], [4.818, 0.198, 3.71]]}}, "structure_relaxed_by_dft": {"cubic_cell_side_angstrom": 10.555, "positions_angstrom": {"Al": [[3.882, 0.252, 5.23], [9.711, 2.679, 10.502], [10.104, 6.781, 6.749], [6.785, 5.975, 5.39], [9.065, 2.359, 2.606]], "Ga": [[7.704, 0.063, 0.642], [2.929, 0.806, 0.95], [1.181, 6.497, 9.716], [7.064, 4.018, 0.363], [2.079, 5.053, 4.586], [6.013, 6.833, 1.393], [8.372, 5.506, 2.772], [1.038, 0.906, 9.238], [2.771, 2.821, 6.833], [9.069, 5.476, 9.153], [5.025, 9.478, 2.34], [8.216, 8.682, 3.083], [5.458, 2.913, 5.924], [6.075, 1.6, 2.98], [9.392, 9.797, 8.445], [7.114, 7.935, 9.286], [2.353, 3.67, 10.385], [6.275, 0.127, 7.451], [0.131, 10.377, 1.936], [1.916, 8.804, 7.155], [5.303, 4.452, 3.01], [1.202, 2.956, 2.449], [5.011, 2.279, 9.213], [2.794, 5.924, 7.525], [9.994, 4.129, 5.105], [5.855, 5.106, 8.188], [10.159, 1.916, 7.146], [8.178, 0.802, 5.309], [7.93, 8.486, 6.376], [4.1, 7.13, 4.453], [2.922, 6.245, 1.822], [0.618, 10.053, 4.948], [0.337, 7.394, 3.974], [4.726, 8.122, 7.038], [3.791, 8.445, 10.124]], "O": [[3.405, 2.078, 10.123], [1.317, 7.106, 7.889], [1.787, 6.461, 3.312], [3.923, 5.273, 4.152], [10.064, 0.721, 5.669], [9.245, 7.11, 3.102], [0.221, 5.834, 5.239], [9.115, 3.038, 6.239], [0.743, 9.846, 8.277], [8.305, 6.72, 5.83], [6.455, 8.572, 7.692], [7.865, 1.44, 3.582], [6.691, 5.62, 3.665], [2.505, 7.271, 0.28], [1.225, 0.072, 0.422], [10.553, 1.368, 2.93], [2.201, 4.466, 1.477], [2.291, 5.031, 9.171], [3.093, 7.458, 6.046], [6.022, 0.805, 9.127], [8.111, 9.421, 9.829], [1.421, 1.899, 7.593], [10.118, 3.457, 1.547], [3.705, 1.946, 5.563], [4.873, 9.963, 6.405], [7.515, 5.708, 1.116], [5.489, 2.991, 4.088], [5.572, 7.818, 10.403], [4.534, 6.372, 8.007], [8.548, 3.801, 9.821], [6.304, 3.215, 1.808], [7.301, 6.128, 8.923], [6.568, 8.292, 2.369], [2.41, 4.565, 6.37], [5.742, 3.948, 9.646], [5.649, 7.334, 5.478], [9.974, 5.27, 7.636], [9.173, 8.024, 7.807], [0.865, 2.613, 10.077], [8.585, 1.665, 0.888], [8.141, 10.346, 7.1], [2.303, 10.084, 5.691], [6.621, 1.51, 6.18], [8.97, 9.711, 1.765], [3.999, 7.907, 2.801], [6.165, 0.324, 1.577], [3.876, 9.809, 0.829], [4.694, 5.568, 1.574], [3.457, 8.861, 8.376], [0.26, 8.292, 5.71], [1.075, 3.553, 4.226], [6.281, 4.618, 6.422], [0.67, 9.213, 3.294], [8.024, 9.444, 4.742], [9.683, 1.226, 8.884], [8.86, 3.964, 3.624], [2.69, 1.866, 2.345], [10.096, 6.38, 10.381], [4.455, 3.134, 7.642], [4.786, 0.179, 3.698]]}}, "run_times": ["melt and quench on the learned potential PET-MAD-S 1.6 (with VASP's single points, to correct its pressure), 6 runs (100 atoms): 1,587 to 5,128 s each on 16 vCPUs (AMD EPYC, Intel Xeon).", "r²SCAN+rVV10 relaxation in VASP, 6 runs (100 atoms): 608 to 2,477 s each on 16 vCPUs (AMD EPYC, Intel Xeon).", "r²SCAN response to a field in VASP, 4 runs (100 atoms): 1,869 to 3,879 s each on 16 vCPUs (AMD EPYC, Intel Xeon).", "r²SCAN+rVV10 force constants in VASP, 4 runs (100 atoms): 1,196 to 1,874 s each on 16 vCPUs (AMD EPYC, Intel Xeon).", "r²SCAN+rVV10 elastic constants in VASP, 6 runs (100 atoms): 1,347 to 2,829 s each on 16 vCPUs (AMD EPYC, Intel Xeon).", "HSE06 levels in VASP, 4 runs (100 atoms): 310 to 574 s each on 16 vCPUs (AMD EPYC, Intel Xeon).", "r²SCAN optical spectrum in VASP, 4 runs (100 atoms): 1,538 to 4,141 s each on 16 vCPUs (AMD EPYC, Intel Xeon)."]}